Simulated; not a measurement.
{"formula": "CdZnTe2", "space_group": "R3m", "property": "vacancy", "of": {"defect": "Te vacancy", "site": ["Te", "3a", 0, 0, 0.6176], "charge": 0}, "method": {"name": "r²SCAN+rVV10 supercell, relaxed in a fixed cell", "program": "dft", "known_error": "In 25 pure metals the vacancy's energy was 0.3 eV from the measured one on average and up to 1.1 eV off, and five vacancies other than O's in compounds with a gap were 0.2 to 1.1 eV too low; no alloy or metallic compound was checked, and of magnetic compounds only two oxides, whose O vacancies were 0.3 and 0.9 eV too high."}, "notes": ["It is in a supercell of 64 atoms that repeats every 12.6 Å.", "In the compound the chemical potential of Te is at most its element's, and wherever it is lower, the vacancy costs less by as much.", "Only the neutral defect was calculated, though in a crystal with a gap a charged one may cost less.", "An element's sites are numbered in the order in which the structure lists them.", "The values leave out spin–orbit coupling.", "The remaining notes are on the crystal's structure and ground state.", "The gap in r²SCAN+rVV10 is typically 20 to 30% too narrow, by our tests.", "With spin–orbit coupling a gap in r²SCAN+rVV10 is usually too narrow, so it needn't be nearer the real one than the gap without."], "structure": {"cell": {"a": 4.446, "c": 21.933}, "sites": [["Cd", "3a", 0, 0, 0], ["Zn", "3a", 0, 0, 0.4977], ["Te", "3a", 0, 0, 0.128], ["Te", "3a", 0, 0, 0.6176]], "relaxed_in": "r²SCAN+rVV10", "starting_structure": "a calculated one from the Alexandria database"}, "values": {"formation_energy_with_its_atom_put_in_its_element_eV": 2.1, "the_same_with_no_atom_moved_eV": 3.83, "element_as": "trigonal Te (space group P3_121)", "change_of_net_moment_muB": 0.0}, "ground_state": {"method": "r²SCAN+rVV10", "program": "dft", "energy_above_hull_meV_per_atom": 21, "magnetic_order": "none"}, "notes_on_the_results": {"notes": ["Of the sites that DFT relaxed, the cheapest is Te2.", "Relaxing moves the nearest atoms: 1 Zn by 0.60 Å outwards; 3 Cd by 0.79 Å inwards. The distances that shorten by 0.4 Å or more, to under 3.6 Å, are 3 Cd–Cd from 4.45 to 3.02 Å.", "The crystal's gap in r²SCAN+rVV10 is 1.24 eV, and the vacancy leaves no level deep in it, and no free electrons or holes. Its filled levels lie in the valence band or near it, so any electrons that it frees lie that low, which doesn't rule out a deep donor.", "A learned potential (PET-OMat) gave DFT its first guess, and found no other low minimum by pushing the atoms around this vacancy. From the undistorted crystal, DFT reached the same energy. A further site was relaxed only with that potential, which puts Te1 higher, though it can misrank them.", "The remaining notes are on the crystal's structure and ground state.", "Another structure of this formula, one from the Materials Project in space group I-42d, lies 18 meV per atom below the crystal."]}, "run_times": {"this_property": ["The learned potential PET-OMat, relaxations of a supercell with a vacancy (63 atoms, 2 defect positions): 39 s on 16 vCPUs (AMD EPYC).", "r²SCAN+rVV10 relaxation in a fixed cell, 3 runs (4 k-points): from 25 s (64 atoms, 5 steps) to 59 s (63 atoms, 5 steps) on 16 vCPUs, summing to 1.9 min.", "r²SCAN+rVV10 single point, 6 runs (63 atoms): from 16 s (4 k-points) to 72 s (3×3×3 k-mesh) on 16 vCPUs (Intel Xeon), summing to 4.4 min.", "r²SCAN+rVV10 single point, 2 runs (4 atoms): 6 s (64 k-points) and 11 s (432 k-points) on 4 vCPUs (Intel Xeon).", "Together these used 1.9 vCPU-hours.", "Its runs, timed or not, include those on the perfect crystal, but not any shared ones behind its element's energy."]}}